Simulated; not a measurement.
{"formula": "Tm2Pt", "space_group": "Pnma", "property": "surface energy and work function", "of": {"face": "(1 0 0)", "termination": "Tm, with Tm at 0.94 Å and Pt at 1.62 Å beneath it as cut"}, "method": {"name": "r²SCAN on a slab", "program": "our DFT code", "known_error": "In our r²SCAN tests, work functions were 0.2 eV too low on average and up to 0.7 (37 faces of 16 crystals), and five elements' mean surface energies within 21% of measurement; compounds' are untested."}, "notes": ["The surface stress is rough: in our test on one face of a metal, it went from 0.8 to 1.9 N/m with the mesh and the thickness.", "The cut parts a slightly buckled plane of atoms, and a face that ends in the whole plane can have very different values.", "The cut breaks 19.8 Tm–Tm (3.33 to 3.39 Å) and 14.8 Tm–Pt (2.82 to 3.00 Å) bonds per nm², for the two new faces together.", "The slab is bare and stoichiometric. A learned potential (PET-OMat) chose its cut and starting positions, from which r²SCAN relaxed it. A reconstruction may have been missed, and no other thickness was tried.", "The values leave out spin–orbit coupling.", "The remaining notes are on the crystal's structure and ground state.", "Tm is calculated as trivalent, with its 4f electrons held in the core, so their moment and levels are left out. Its PAW file is pslibrary's, regenerated with an added f projector that was set by agreement with VASP.", "The ground state's values with spin–orbit coupling are our DFT code's without it, plus the changes that VASP finds in r²SCAN, since our DFT code can't add it with our PAW files that hold 4f electrons in the core."], "values": {"surface_energy_J_per_m2": 1.37, "work_function_eV": 2.79, "tensile_surface_stress_averaged_over_directions_N_per_m": 2.2, "outer_atoms_move_out_from_slab_middle_A": {"Tm": -0.35}}, "structure": {"cell": {"a": 6.999, "b": 4.696, "c": 8.61}, "sites": [["Tm", "4c", 0.0095, 0.25, 0.1671], ["Tm", "4c", 0.1437, 0.25, 0.5804], ["Pt", "4c", 0.2411, 0.25, 0.9067]], "relaxed_in": "r²SCAN", "starting_structure": "a calculated one from the Materials Project", "slab": {"atoms": 24, "thickness_A": 14.0, "surface_cell": {"a": 4.7, "b": 8.61, "gamma": 90.0}}}, "ground_state": {"method": "r²SCAN", "program": "our DFT code", "energy_above_hull_meV_per_atom": 0, "magnetic_order_without_4f_moments": "none"}, "notes_on_the_results": {"notes": ["Another cut of this face gives 1.32 J/m², as the mean of its two sides.", "Another cut of this face gives 1.34 J/m², as the mean of its two sides."]}, "run_times": {"this_property": ["The learned potential PET-OMat, first guess at the structure, which DFT may not use (12 atoms): 7 s on 4 vCPUs (Intel Xeon).", "The learned potential PET-OMat, screening and relaxations of candidate slabs, 3 runs (at most 112 atoms): from 51 s (1 face) to 3.9 min (13 faces) on 16 vCPUs, summing to 5.7 min.", "Our DFT code, r²SCAN relaxation in a fixed cell, 5 runs (cell with vacuum): from 88 s (36 atoms, 30 k-points, 5 steps) to 8.0 min (48 atoms, 20 k-points, 6 steps) on 16 vCPUs (Intel Xeon), summing to 15 min.", "Our DFT code, r²SCAN single point, 9 runs: from 33 s (12 atoms, 840 k-points) to 6.8 min (48 atoms, 42 k-points, cell with vacuum) on 16 vCPUs (Intel Xeon), summing to 17 min.", "Together these used 10 vCPU-hours.", "These runs were for 5 cuts of its faces together."]}}